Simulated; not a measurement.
{"step": "Ir(cod)* + O* → Ir(cyclo[CCH2CH2CHCHCH2CH2CH])* + OH*", "abbreviations": {"cod": "1,5-cyclooctadiene, C8H12"}, "face": "Ir(100)", "about": "Part of a network of reactions for the thermal atomic layer deposition of Ir on itself. The slab was cut from the crystal at rev-vdW-DF2's lattice (a = 3.859 Å), and is 7.7 Å thick, with its lowest 60% of atoms held. In rev-vdW-DF2 its surface energy is 22% above that of the lowest face that was tried, (111). In rev-vdW-DF2's tests of this slab with Cl, CO and an adatom, a finer k-mesh than the energies' moved an energy of adsorption by up to 0.009 eV (0.5%), a wider cell (where the site was the same) by 0.02 eV (0.9%), and more held layers by 0.06 eV (3.3%), where the percentages are of those energies' mean size. This face is as it was cut. A real clean Ir(100) takes on a denser, nearly hexagonal top layer, which many adsorbates undo, and which wasn't calculated.", "method": "Plane-wave PAW DFT in our DFT code. rev-vdW-DF2 made the structures and vibrations, from starts that learned potentials proposed, and r²SCAN+rVV10, optB88-vdW and RPBE are single points on those structures. optB88-vdW is close kin to rev-vdW-DF2, so their agreement shows little, and RPBE has no dispersion, so it binds large fragments too weakly. A star marks what is adsorbed. Each fragment is alone in its cell on a clean face, where a film that grows is crowded and rough. Energies are electronic, with no zero-point energy unless they say so. The slab is Ir125, with its lowest 75 atoms held, in a cell of 1.86 nm² by 27.5 Å, with a dipole correction. Its k-mesh is 2×2 shifted for structures and 3×3 shifted for energies, which are extrapolated from a Gaussian smearing of 0.2 eV. Each energy had a search for lower electronic states. rev-vdW-DF2's also tested for a magnet, and the other methods have spin only where it found one. Wavenumbers are with the slab held still, so by the reduced mass the stretch of a bond to one of its atoms is too low, by up to about half where that atom is much the lighter. Reactants and products are each at their lowest found, and apart, from runs that aren't among those timed here. Atoms count as bonded within 1.22 times the sum of their covalent radii plus 0.1 Å, and hollows of different stacking aren't told apart.", "search": "The learned potential PET-MAD began 18 scans and 40 guesses with the bonds half made, and refined the lowest, which it also tried at 24 other places. Another learned potential climbed from 32 copies of the lowest tops. DFT tried 2 of the lowest paths, and a lower one may exist. Moves between sites and conformers are taken to be faster than the step. One calculator jumped between all these structures, which is the likely cause of any warning on its trajectory's energy.", "known_errors": ["Against 15 barriers of small molecules on Ru, Rh, Ir and NiAl, derived from measurements (three are those of functionals that match molecular beams, one of them RPBE), the mean absolute error was 0.41 eV (46% of the mean size) in rev-vdW-DF2, 0.50 (55%) in r²SCAN+rVV10, 0.35 (39%) in optB88-vdW and 0.16 (18%) in RPBE. On average rev-vdW-DF2 put the 7 from the gas 0.56 eV (77%) too low, the 5 splittings on the surface 0.29 eV (31%) too low and the 3 recombinations 0.28 eV (22%) too high. In rev-vdW-DF2, 29 differences between them of over 0.2 eV (0.87 on average) were 58% off, and 86% had the right sign. So rev-vdW-DF2 missed our pass mark (0.2 eV and 25%, with differences under 50% off and 85% right in sign). RPBE met it. Trends between faces are barely tested. No measured case had a halogen, a precursor or a large ligand, or was on Mo or a silicide.", "In all 26 whole reactions that were checked against tabulated enthalpies (of metal halides, carbonyls and RuO₄), all four methods put the way from the gaseous precursor to the film too far uphill, by a mean 1.6 to 1.9 eV a molecule (47% to 57% of the mean size). Their spread doesn't show this error, and how it's shared among the steps is unknown.", "A random 162 steps were searched again on PET-MAD alone, about three times as hard and from another seed. In rev-vdW-DF2 its top was over 0.1 eV lower (about 14% of a typical barrier) in 24, and that much higher in 11. Only 10 of the lower ones were converged saddles that lead to the products, and those were at most 0.5 eV lower.", "As a test of the program alone, VASP made r²SCAN+rVV10 single points on the same structures for 1099 steps of smaller fragments without spin. Its barriers differed from our DFT code's by a mean 0.004 eV (0.6% of their mean size), and by at most 0.03."], "outcome": "The top is a saddle that was converged on DFT's forces, with a negative curvature along its mode. DFT relaxations from its two sides gave the structures before and after it. Those could stop at 0.05 eV/Å, so either may be a shelf and no true minimum.", "top_above_the_reactants_eV": {"rev-vdW-DF2": 0.77, "r²SCAN+rVV10": 0.74, "optB88-vdW": 0.9, "RPBE": 1.21, "range": "0.47 eV, 52% of their mean size (0.16 eV without RPBE)"}, "reaction_energy_eV": {"rev-vdW-DF2": -0.27, "r²SCAN+rVV10": -0.47, "optB88-vdW": -0.08, "RPBE": 0.26, "range": "0.73 eV, 270% of their mean size (0.39 eV without RPBE)", "signs": "differ, but only by RPBE's"}, "rates": {"about": "By transition-state theory, at kT/h over the highest in free energy of the top and the two sides, with no tunnelling, diffusion or count of equivalent paths. Where two fragments meet, a constant is per site, and is to be multiplied by both coverages. The adsorbate's atoms vibrate harmonically on a rigid slab, with imaginary modes and those under 50 cm⁻¹ raised to that, which understates the entropy of what is loosely bound.", "°C": [200, 300, 400], "forward": {"rev-vdW-DF2_zero_point_change_to_the_top_eV": -0.2, "rev-vdW-DF2_prefactor_over_the_top_at_300_°C_per_s": "1.1e+12", "log10_rate_constant_per_s": {"rev-vdW-DF2": [6.0, 7.1, 7.9], "r²SCAN+rVV10": [6.2, 7.3, 8.0], "optB88-vdW": [4.5, 5.9, 6.9], "RPBE": [1.2, 3.1, 4.5], "range": [5.0, 4.2, 3.5], "range_without_RPBE": [1.7, 1.4, 1.1]}}, "backward": {"rev-vdW-DF2_zero_point_change_to_the_top_eV": -0.1, "rev-vdW-DF2_prefactor_over_the_top_at_300_°C_per_s": "1.8e+13", "log10_rate_constant_per_s": {"rev-vdW-DF2": [3.3, 5.1, 6.3], "r²SCAN+rVV10": [1.3, 3.5, 5.0], "optB88-vdW": [3.9, 5.6, 6.8], "RPBE": [4.1, 5.8, 6.9], "range": [2.8, 2.3, 1.9], "range_without_RPBE": [2.6, 2.1, 1.8]}}}, "in_rev-vdW-DF2": {"apart": {"Ir(cod)*": "Ir to 4 Ir", "O*": "O to 2 Ir", "Ir(cyclo[CCH2CH2CHCHCH2CH2CH])*": "Ir to 4 Ir; C to 1 Ir; C to 2 Ir; H to 1 Ir", "OH*": "O to 2 Ir"}, "along_the_path": {"before": {"eV_against_the_top_on_the_structures_mesh": -0.83, "parting_C12–H13_Å": 1.1, "forming_H13–O22_Å": 3.72, "bonded": "Ir to 4 Ir; O to 2 Ir"}, "top": {"eV_against_the_top_on_the_structures_mesh": 0.0, "parting_C12–H13_Å": 1.33, "forming_H13–O22_Å": 1.38, "bonded": "Ir to 4 Ir; C to 1 Ir; O to 2 Ir"}, "after": {"eV_against_the_top_on_the_structures_mesh": -0.94, "parting_C12–H13_Å": 2.35, "forming_H13–O22_Å": 0.98, "bonded": "Ir to 4 Ir; C to 1 Ir; O to 2 Ir"}}, "at_the_top": {"bonds_to_the_slab_Å": {"Ir1–Ir(s)": [2.58, 2.62, 2.63, 2.69], "C12–Ir(s)": [2.2], "O22–Ir(s)": [2.01, 2.02]}, "own_bonds_Å": {"Ir1–C2": 2.17, "Ir1–C4": 2.22, "C2–C4": 1.42, "C4–C6": 1.51, "C6–C9": 1.54, "Ir1–C12": 2.28, "C9–C12": 1.53, "C12–H13": 1.33, "Ir1–C14": 2.17, "C12–C14": 1.46, "C14–C16": 1.51, "C2–C19": 1.52, "C16–C19": 1.54}, "bader_charge_e": -0.42, "bader_charges_e": {"Ir1": 0.23, "C2": -0.1, "C4": -0.09, "C6": 0.04, "C9": 0.04, "C12": -0.32, "C14": -0.09, "C16": 0.05, "C19": 0.05, "O22": -0.83}, "work_function_eV": {"clean": 5.81, "with_it": 4.91}, "d_band_centre_of_the_bonded_atoms_when_clean_eV": -2.03, "largest_move_of_a_slab_atom_Å": 0.14, "wavenumbers_cm-1": "1321i 61 74 90 109 127 136 167 216 237 249 266 301 335 359 399 437 460 481 515 577 657 670 756 775 796 812 844 866 877 935 954 966 977 999 1035 1074 1134 1154 1178 1188 1203 1211 1255 1275 1283 1307 1312 1338 1354 1390 1409 1419 1432 1453 2825 2863 2906 2907 2940 2958 2966 2976 2994 3008 3020", "structure_Å": "Ir1 0.00 0.00 1.82; C2 0.76 -0.16 3.84; H3 1.42 0.72 3.93; C4 1.28 -1.26 3.12; H5 2.32 -1.21 2.78; C6 0.71 -2.66 3.22; H7 1.17 -3.27 2.42; H8 1.04 -3.13 4.17; C9 -0.83 -2.76 3.10; H10 -1.31 -2.77 4.09; H11 -1.07 -3.73 2.63; C12 -1.50 -1.65 2.29; H13 -2.63 -2.19 1.83; C14 -1.85 -0.38 2.90; H15 -2.68 0.15 2.40; C16 -1.72 -0.05 4.36; H17 -2.48 -0.60 4.94; H18 -1.96 1.02 4.47; C19 -0.31 -0.32 4.92; H20 -0.24 -1.33 5.34; H21 -0.09 0.38 5.74; O22 -3.87 -2.69 1.50; Ir(s) 1.37 1.34 0.08; Ir(s) 1.41 -1.42 0.02; Ir(s) -1.35 1.36 0.03; Ir(s) -1.34 -1.46 0.10; Ir(s) -4.05 -4.16 0.12; Ir(s) -4.12 -1.31 0.06"}}, "notes": ["Whatever has over nine atoms other than H is in a wider cell than the rest. Each energy is taken against its own cell's clean slab."], "run_times": ["a search for a fragment's poses with the learned potential PET-MAD (146 atoms): 1,326 s on 16 vCPUs (Intel Xeon).", "a search for a step's saddles with the learned potential PET-MAD (147 atoms): 2,452 s on 16 vCPUs (AMD EPYC).", "rev-vdW-DF2 search for a saddle and its ends in our DFT code, with the learned potential PET-MAD choosing the steps (147 atoms): 5,916 s on 16 vCPUs (Intel Xeon).", "rev-vdW-DF2 relaxation of a slab in our DFT code (125 atoms): 186 s on 16 vCPUs (Intel Xeon).", "a run of our DFT code that needed more memory, 2 runs (125 to 147 atoms): 365 to 558 s each on 16 vCPUs (Intel Xeon).", "rev-vdW-DF2 single point on a slab in our DFT code, with a search for lower electronic states, 2 runs (125 to 147 atoms): 700 to 1,316 s each on 32 vCPUs (AMD EPYC, Intel Xeon).", "r²SCAN+rVV10 single point on a slab in our DFT code, with a search for lower electronic states, 2 runs (125 to 147 atoms): 524 to 741 s each on 16 vCPUs (AMD EPYC).", "optB88-vdW single point on a slab in our DFT code, with a search for lower electronic states, 2 runs (125 to 147 atoms): 178 to 351 s each on 16 vCPUs (AMD EPYC, Intel Xeon).", "RPBE single point on a slab in our DFT code, with a search for lower electronic states, 2 runs (125 to 147 atoms): 165 to 243 s each on 16 vCPUs (AMD EPYC).", "rev-vdW-DF2 single point on a slab in our DFT code, with a search for lower electronic states (125 atoms): 92 s on 16 vCPUs (AMD EPYC).", "searches for saddles and their ends with a learned potential, and not DFT (147 atoms): 21 s on one shared H100.", "rev-vdW-DF2 force constants of an adsorbate by finite differences in our DFT code, 4 runs (147 atoms): 1,801 to 5,022 s each on 16 vCPUs (AMD EPYC, Intel Xeon)."]}